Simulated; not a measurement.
{"material": "P-31c Ti₆O(10-10) on I4/m Ti₅Se₄(100)", "family": "joints between two conductors", "design": {"substrate": "Ti5Se4", "film": "Ti6O", "fit": 1}, "method": "One abrupt interface between two stoichiometric slabs in vacuum, at 0 K, with the film strained to the substrate. Indices are on the axes of each space group's standard setting. Each crystal was relaxed beforehand in r²SCAN+rVV10 in VASP. The learned potential PET-MAD ranked its faces and endings, and with D3 chose the arrangement, and but for magnetic metals and some other magnets set the film's thinning and inner displacements and each slab's far face, which DFT holds as they are. r²SCAN+rVV10 in our DFT code (PAW, 480 eV, dipole correction) relaxed up to 6 Å on each side of the interface, and the same atoms of each slab alone, for up to three pairs of endings. The values are those of the pair with the highest work of separation less the cost of its two cuts, which is the potential's less what the bare slabs gain in DFT.", "check_against_measurements": {"summary": "The works were compared with published values for 30 pairs. The 6 pairs of solid elements, whose values rest on estimated surface energies, were 0.27 J/m² off (root mean square), but the 24 of a metal on a carbide, nitride or boride, mostly measured as liquid drops and then raised by 28% (the median by which the solid metals' calculated surface energies exceed their liquids' measured surface tensions), were 1.3 J/m² too high on average, and their differences hardly beat predicting none (1.15 against 1.26 J/m²). The work functions of 41 faces, nearly all of elements, were 0.31 eV off, and 0.11 eV too low on average. Works between other compounds, and the distance, are unchecked. About a fifth of the library was added after this comparison: most of its magnets, ordered alloys and semimetals, every crystal of over 24 atoms, and those with Pr, Nd or a noble gas.", "properties": {"work of separation": {"bar": "missed, with an error in a change of 1.18 J/m², against a bar of 0.45 and 1.44 for predicting no change", "least_change_taken_as_resolved": "1.45 J/m²"}, "contact potential": {"bar": "missed, with an error in a change of 0.41 eV, against a bar of 0.30 and 0.82 for predicting no change", "least_change_taken_as_resolved": "0.45 eV"}}}, "warnings": ["Nothing tests how far the two crystals would react in time, or whether this interface could be grown. Other faces, endings or oxygen contents can give very different values."], "caution": "Some of these results are doubtful; see the notes after them.", "substrate": {"formula": "Ti5Se4", "space_group": "I4/m", "lattice_lengths_A": [9.658, 9.658, 3.485], "face": "(100)", "cells_in_the_ending": 1, "outer_planes_before_relaxing": "Se, Ti at 0.8 Å, Ti at 1.4 Å, Se at 2.1 Å", "on_the_relaxed_bare_face": "each element's outermost atom lies at a depth of 0.0 Å for Se and 0.9 Å for Ti", "bare_work_function_eV": 3.49}, "film": {"formula": "Ti6O", "space_group": "P-31c", "lattice_lengths_A": [5.097, 5.097, 9.437], "face": "(10-10)", "cells_in_the_ending": 1, "outer_planes_before_relaxing": "Ti₂, Ti₄O at 1.5 Å, Ti₄O at 3.0 Å (the cut goes through a plane of Ti₄, and leaves it partly filled, with Ti₂)", "on_the_relaxed_bare_face": "each element's outermost atom lies at a depth of 0.0 Å for Ti and 1.2 Å for O", "note": "The lattice lengths are the unstrained crystal's, and the bare levels the strained film's.", "bare_work_function_eV": 3.32}, "fit": "2 cells of Ti₆O(10-10) on 3 of Ti₅Se₄(100), with [0001] along [010], in 101.0 Å² and 165 atoms; the film is strained by +2.5% and +2.3% in the plane and −2.2% along its normal", "values": {"work_of_separation_J_per_m2": 2.16, "shortest_distance_across_A": 2.12, "contact_potential_eV": -0.16}, "standard_errors": {}, "definitions": {"work_of_separation_J_per_m2": "The energy to part the interface into two relaxed slabs, with the film still strained.", "shortest_distance_across_A": "The shortest distance between an atom of the substrate and one of the film.", "contact_potential_eV": "The film's work function less the substrate's, on the bare faces that join."}, "search": ["the learned potential PET-MAD, with D3's dispersion, relaxed 32 placings of 3 pairs of endings, and has a work of separation of 2.50 J/m² for this one", "Ti₅Se₄ ends, before relaxing and in one cell of its face, in Se, Ti at 0.8 Å, Ti at 1.4 Å, Se at 2.1 Å", "Ti₆O ends, before relaxing and in one cell of its face, in Ti₂, Ti₄O at 1.5 Å, Ti₄O at 3.0 Å (the cut goes through a plane of Ti₄, and leaves it partly filled, with Ti₂)"], "other_endings": ["in the same DFT with Ti₆O ending in Ti₄, Ti₄O at 1.5 Å, Ti₄O at 3.0 Å, which ranks 0.26 J/m² behind: contact potential −0.16 eV and work of separation 1.77 J/m², with a bare work function of 3.32 eV for Ti₆O and Ti–Se nearest across (its joined cell's furthest atom, of Ti, moved 1.05 Å)", "in the same DFT with Ti₆O ending in Ti₄O, Ti₄O at 1.5 Å, Ti₄ at 2.9 Å, which ranks 0.50 J/m² behind: contact potential −0.19 eV and work of separation 1.54 J/m², with a bare work function of 3.30 eV for Ti₆O and O–Ti nearest across (its joined cell's furthest atom, of Ti, moved 0.87 Å)"], "bonding": "shortest distance across 2.12 Å (O–Ti, the film's atom first); contacts within 1.17 times their covalent radii and 0.7 Å of both atoms' shortest: O–Ti 1.0 per nm² at 2.12 Å, Ti–Se 15.8 per nm² at 2.41–3.00 Å, Ti–Ti 12.9 per nm² at 2.46–3.20 Å", "structure": {"cell_A": [[0.0, 9.658, 0.0], [-10.454, 0.0, 0.0], [0.0, 0.0, 40.96]], "symbols": "Se Ti Ti Se Ti Se Ti Ti Se Se Ti Ti Se Ti Se Ti Ti Se Se Ti Ti Se Ti Se Ti Ti Se Se Ti Ti Se Ti Se Ti Ti Se Se Ti Ti Se Ti Se Ti Ti Se Se Ti Ti Se Ti Se Ti Ti Se Se Ti Ti Se Ti Se Ti Ti Se Se Ti Ti Se Ti Se Ti Ti Se Se Ti Ti Se Ti Se Ti Ti Se Ti Ti Ti Ti O Ti Ti Ti Ti O Ti Ti Ti Ti Ti Ti Ti Ti O Ti Ti Ti Ti O Ti Ti Ti Ti Ti Ti Ti Ti O Ti Ti Ti Ti O Ti Ti Ti Ti Ti Ti Ti Ti O Ti Ti Ti Ti O Ti Ti Ti Ti Ti Ti Ti Ti O Ti Ti Ti Ti O Ti Ti Ti Ti Ti Ti Ti Ti O Ti Ti Ti Ti O Ti Ti Ti Ti", "substrate_atoms": 81, "positions_from_the_learned_potential_A": [[-5.23, 4.25, 6.76], [-3.49, 5.9, 7.69], [-6.97, 3.11, 8.29], [-5.23, 7.45, 8.79], [-5.23, 4.81, 9.42], [-5.23, 2.14, 9.93], [-3.49, 6.72, 10.62], [-6.97, 3.56, 11.25], [-3.49, 9.09, 11.59], [-5.23, 5.39, 12.02], [-5.23, 1.23, 12.34], [-5.23, 7.79, 12.96], [-3.48, 2.63, 13.65], [-3.48, 0.0, 14.2], [-3.48, 7.02, 14.76], [-5.23, 1.87, 15.44], [-5.22, 8.38, 16.14], [-5.23, 4.36, 16.3], [-3.48, 0.54, 16.82], [-3.5, 6.12, 17.22], [-6.87, 2.97, 17.69], [-5.25, 7.47, 18.68], [-5.19, 4.75, 18.97], [-5.18, 2.16, 19.49], [-3.29, 6.71, 20.48], [-7.09, 3.48, 20.95], [-5.24, 5.34, 21.45], [-1.75, 4.25, 6.76], [-0.0, 5.9, 7.69], [-3.49, 3.11, 8.29], [-1.75, 7.45, 8.79], [-1.75, 4.81, 9.42], [-1.75, 2.14, 9.93], [-0.0, 6.72, 10.62], [-3.49, 3.56, 11.25], [-0.0, 9.09, 11.59], [-1.75, 5.39, 12.02], [-1.74, 1.23, 12.34], [-1.74, 7.79, 12.96], [-0.0, 2.63, 13.65], [-0.0, 0.0, 14.2], [-0.0, 7.02, 14.76], [-1.74, 1.87, 15.44], [-1.75, 8.39, 16.1], [-1.73, 4.29, 16.4], [-0.01, 0.54, 16.78], [-0.06, 6.08, 17.13], [-3.55, 2.99, 17.58], [-1.73, 7.52, 18.57], [-1.74, 4.83, 18.99], [-0.9, 0.99, 19.9], [-10.27, 6.76, 20.12], [-2.77, 2.48, 20.12], [-2.23, 4.43, 21.45], [-8.72, 4.25, 6.76], [-6.97, 5.9, 7.69], [-0.0, 3.11, 8.29], [-8.72, 7.45, 8.79], [-8.71, 4.81, 9.42], [-8.72, 2.14, 9.93], [-6.97, 6.72, 10.62], [-0.0, 3.56, 11.25], [-6.97, 9.09, 11.59], [-8.72, 5.39, 12.02], [-8.71, 1.23, 12.34], [-8.71, 7.79, 12.96], [-6.97, 2.63, 13.65], [-6.97, 0.0, 14.2], [-6.97, 7.02, 14.76], [-8.71, 1.87, 15.44], [-8.7, 8.43, 16.03], [-8.77, 4.23, 16.44], [-6.95, 0.55, 16.81], [-6.9, 6.07, 17.15], [-0.18, 2.85, 17.92], [-8.68, 7.45, 18.34], [-8.78, 4.78, 19.02], [-8.56, 2.16, 19.38], [-7.27, 6.49, 20.24], [-10.42, 3.26, 20.89], [-9.07, 5.3, 21.74], [-3.46, 3.58, 34.17], [-1.71, 5.63, 34.2], [-4.37, 5.78, 32.86], [-0.97, 8.08, 32.81], [-2.64, 6.9, 32.98], [-0.77, 3.35, 32.89], [-4.17, 0.98, 32.89], [-1.84, 5.62, 31.47], [-3.44, 8.2, 31.57], [-10.43, 2.06, 31.5], [-3.49, 3.32, 31.46], [-1.71, 0.86, 31.49], [-0.77, 3.33, 30.04], [-4.4, 0.81, 30.06], [-4.43, 5.68, 30.06], [-0.86, 8.17, 30.06], [-1.74, 5.68, 28.62], [-3.5, 8.17, 28.62], [-5.23, 6.92, 28.62], [-3.41, 3.38, 28.62], [-1.82, 0.8, 28.62], [-4.43, 5.62, 27.18], [-0.79, 8.21, 27.17], [-2.62, 2.09, 27.18], [-0.88, 3.34, 27.17], [-4.35, 0.85, 27.17], [-3.48, 3.37, 25.74], [-1.85, 0.89, 25.63], [-1.77, 5.64, 25.65], [-3.35, 8.11, 25.79], [-4.27, 5.73, 24.07], [-0.82, 8.25, 24.34], [-2.51, 6.92, 24.21], [-0.77, 3.32, 24.24], [-4.46, 0.67, 24.38], [-1.19, 6.17, 22.74], [-3.24, 8.3, 22.93], [-10.29, 2.1, 22.72], [-3.43, 2.93, 23.05], [-1.61, 1.06, 22.64], [-4.39, 0.72, 21.46], [-1.17, 8.54, 21.24], [-8.69, 3.58, 34.17], [-6.93, 5.63, 34.2], [-9.6, 5.78, 32.86], [-6.2, 8.08, 32.81], [-7.87, 6.9, 32.98], [-6.0, 3.35, 32.89], [-9.4, 0.98, 32.89], [-7.07, 5.62, 31.47], [-8.67, 8.2, 31.57], [-5.2, 2.06, 31.5], [-8.71, 3.32, 31.46], [-6.94, 0.86, 31.49], [-6.0, 3.33, 30.04], [-9.63, 0.81, 30.06], [-9.65, 5.68, 30.06], [-6.08, 8.17, 30.06], [-6.96, 5.68, 28.62], [-8.72, 8.17, 28.62], [-0.0, 6.92, 28.62], [-8.63, 3.38, 28.62], [-7.04, 0.8, 28.62], [-9.66, 5.62, 27.18], [-6.02, 8.21, 27.17], [-7.84, 2.09, 27.18], [-6.11, 3.34, 27.17], [-9.58, 0.85, 27.17], [-8.69, 3.35, 25.79], [-7.04, 0.86, 25.74], [-6.98, 5.59, 25.79], [-8.63, 8.2, 25.74], [-9.58, 5.69, 24.48], [-6.14, 8.06, 24.41], [-7.89, 6.9, 24.35], [-5.96, 3.25, 24.25], [-9.6, 0.76, 24.25], [-7.01, 5.63, 23.09], [-8.77, 7.97, 22.73], [-5.19, 1.93, 22.87], [-8.59, 3.16, 23.17], [-6.92, 0.75, 22.97], [-9.21, 0.81, 21.42], [-5.73, 7.97, 21.8]], "relaxed_positions_A": [[-5.23, 4.25, 6.76], [-3.49, 5.9, 7.69], [-6.97, 3.11, 8.29], [-5.23, 7.45, 8.79], [-5.23, 4.81, 9.42], [-5.23, 2.14, 9.93], [-3.49, 6.72, 10.62], [-6.97, 3.56, 11.25], [-3.49, 9.09, 11.59], [-5.23, 5.39, 12.02], [-5.23, 1.23, 12.34], [-5.23, 7.79, 12.96], [-3.48, 2.63, 13.65], [-3.48, 0.0, 14.2], [-3.48, 7.02, 14.76], [-5.23, 1.87, 15.44], [-5.22, 8.38, 16.13], [-5.24, 4.35, 16.32], [-3.49, 0.55, 16.83], [-3.52, 6.14, 17.23], [-6.88, 2.98, 17.71], [-5.27, 7.47, 18.66], [-5.17, 4.75, 19.0], [-5.18, 2.15, 19.53], [-3.31, 6.7, 20.49], [-7.1, 3.5, 21.0], [-5.31, 5.38, 21.44], [-1.75, 4.25, 6.76], [-0.0, 5.9, 7.69], [-3.49, 3.11, 8.29], [-1.75, 7.45, 8.79], [-1.75, 4.81, 9.42], [-1.75, 2.14, 9.93], [-0.0, 6.72, 10.62], [-3.49, 3.56, 11.25], [-0.0, 9.09, 11.59], [-1.75, 5.39, 12.02], [-1.74, 1.23, 12.34], [-1.74, 7.79, 12.96], [0.0, 2.63, 13.65], [0.0, 0.0, 14.2], [0.0, 7.02, 14.76], [-1.74, 1.87, 15.44], [-1.75, 8.39, 16.09], [-1.74, 4.31, 16.39], [-0.01, 0.55, 16.79], [-0.05, 6.1, 17.14], [-3.54, 3.0, 17.61], [-1.75, 7.49, 18.56], [-1.76, 4.78, 19.04], [-0.85, 0.9, 20.06], [-10.29, 6.75, 20.18], [-2.72, 2.41, 20.15], [-2.38, 4.44, 21.46], [-8.72, 4.25, 6.76], [-6.97, 5.9, 7.69], [-0.0, 3.11, 8.29], [-8.72, 7.45, 8.79], [-8.71, 4.81, 9.42], [-8.72, 2.14, 9.93], [-6.97, 6.72, 10.62], [-0.0, 3.56, 11.25], [-6.97, 9.09, 11.59], [-8.72, 5.39, 12.02], [-8.71, 1.23, 12.34], [-8.71, 7.79, 12.96], [-6.97, 2.63, 13.65], [-6.97, 0.0, 14.2], [-6.97, 7.02, 14.76], [-8.71, 1.87, 15.44], [-8.71, 8.41, 16.05], [-8.77, 4.25, 16.45], [-6.96, 0.56, 16.81], [-6.93, 6.1, 17.17], [-0.18, 2.88, 17.91], [-8.71, 7.46, 18.37], [-8.82, 4.78, 19.05], [-8.6, 2.19, 19.45], [-7.31, 6.54, 20.27], [-10.49, 3.25, 21.13], [-9.02, 5.28, 21.77], [-3.39, 3.46, 34.26], [-1.63, 5.52, 34.28], [-4.3, 5.66, 32.95], [-0.9, 7.97, 32.9], [-2.57, 6.78, 33.07], [-0.7, 3.24, 32.98], [-4.09, 0.87, 32.97], [-1.77, 5.5, 31.55], [-3.37, 8.08, 31.66], [-10.35, 1.95, 31.59], [-3.41, 3.2, 31.55], [-1.64, 0.74, 31.57], [-0.7, 3.22, 30.12], [-4.33, 0.69, 30.15], [-4.35, 5.56, 30.14], [-0.78, 8.05, 30.15], [-1.66, 5.57, 28.71], [-3.42, 8.05, 28.71], [-5.15, 6.81, 28.7], [-3.33, 3.27, 28.71], [-1.74, 0.68, 28.7], [-4.36, 5.51, 27.26], [-0.72, 8.09, 27.26], [-2.54, 1.98, 27.27], [-0.81, 3.22, 27.26], [-4.27, 0.74, 27.26], [-3.38, 3.29, 25.84], [-1.8, 0.76, 25.71], [-1.68, 5.53, 25.71], [-3.27, 8.02, 25.89], [-4.19, 5.67, 24.15], [-0.74, 8.15, 24.43], [-2.44, 6.85, 24.31], [-0.65, 3.2, 24.34], [-4.42, 0.56, 24.51], [-1.17, 6.06, 22.81], [-3.15, 8.28, 23.02], [-10.17, 2.01, 22.82], [-3.28, 2.79, 23.15], [-1.49, 0.98, 22.73], [-4.42, 0.69, 21.52], [-1.2, 8.42, 21.36], [-8.61, 3.46, 34.26], [-6.86, 5.52, 34.28], [-9.52, 5.66, 32.95], [-6.13, 7.97, 32.9], [-7.79, 6.78, 33.07], [-5.92, 3.24, 32.98], [-9.32, 0.87, 32.97], [-6.99, 5.5, 31.55], [-8.6, 8.08, 31.66], [-5.12, 1.95, 31.59], [-8.64, 3.2, 31.55], [-6.86, 0.74, 31.57], [-5.92, 3.22, 30.12], [-9.56, 0.69, 30.15], [-9.58, 5.56, 30.14], [-6.01, 8.05, 30.15], [-6.89, 5.57, 28.71], [-8.65, 8.05, 28.71], [0.07, 6.81, 28.7], [-8.56, 3.27, 28.71], [-6.97, 0.68, 28.7], [-9.58, 5.51, 27.26], [-5.94, 8.09, 27.26], [-7.77, 1.98, 27.27], [-6.04, 3.22, 27.26], [-9.5, 0.74, 27.26], [-8.6, 3.25, 25.87], [-6.99, 0.73, 25.83], [-6.89, 5.45, 25.86], [-8.61, 8.09, 25.83], [-9.49, 5.53, 24.5], [-6.12, 7.99, 24.51], [-7.83, 6.8, 24.46], [-5.84, 3.17, 24.33], [-9.48, 0.66, 24.31], [-6.97, 5.52, 23.17], [-8.72, 7.85, 22.83], [-5.07, 1.83, 23.01], [-8.47, 3.09, 23.25], [-6.85, 0.67, 23.06], [-9.1, 0.73, 21.49], [-5.66, 7.93, 21.93]], "largest_force_eV_per_A": 0.077}, "notes_on_the_results": {"warnings": ["The joined cell has rearranged, moving an atom of Se in Ti₅Se₄ by 1.6 Å, and another search could end elsewhere."]}, "run_times": ["structure search with the learned potential PET-MAD and D3 (165 atoms): 535 s on 16 vCPUs (AMD EPYC).", "r²SCAN+rVV10 relaxation of a slab in our DFT code, 7 runs (81 to 165 atoms): 96 to 1,324 s each on 16 vCPUs (AMD EPYC, Intel Xeon).", "r²SCAN+rVV10 single point of a slab in our DFT code, 3 runs (165 atoms): 216 to 445 s each on 60 vCPUs (AMD EPYC, Intel Xeon).", "r²SCAN+rVV10 single point of a slab in our DFT code, 4 runs (81 to 84 atoms): 97 to 259 s each on 16 vCPUs (AMD EPYC, Intel Xeon)."]}